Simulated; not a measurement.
{"formula": "ZrTi4Se8", "space_group": "R-3m", "property": "magnetic moments under pressure", "method": {"name": "r²SCAN, from cells of slightly less and more volume with the shape and atoms relaxed, at 0 K", "program": "dft", "known_error": "In our tests of r²SCAN on three strongly magnetic metals, the net moment's fall with pressure was within 12% of the measured one in two of them, but three times too small in YFe₂, and in 29 crystals whose d ln m/d ln V was 1 or more, another meta-GGA found no magnetic order in half, and typically differed by a factor of two in the rest."}, "notes": ["The remaining notes are on the crystal's structure and ground state.", "Without a U, r²SCAN can turn an insulating sulfide or selenide with moments into a metal, as r²SCAN did GaV₄S₈ in our tests, though most such metals had no gap in HSE06 either."], "caution": "The crystal's structure or ground state is in some doubt; see the notes after the results.", "values": {"log_moment_slope_with_log_volume": 5.09, "hydrostatic_bulk_modulus_GPa": 55.5}, "structure": {"cell": {"a": 7.283, "c": 18.577}, "sites": [["Zr", "3a", 0, 0, 0], ["Ti", "3b", 0, 0, 0.5], ["Ti", "9d", 0.5, 0, 0.5], ["Se", "6c", 0, 0, 0.2452], ["Se", "18h", 0.1626, 0.8374, 0.5826]], "relaxed_in": "r²SCAN", "starting_structure": "a calculated one from the Alexandria database"}, "ground_state": {"method": "r²SCAN", "program": "dft", "energy_above_hull_meV_per_atom": 33, "magnetic_order": "ferrimagnetic", "kind_of_order_is_decided_in_this_method": false}, "notes_on_the_results": {"notes": ["With 2% less and more volume (steps of 0.02 in ln V), and the shape and atoms relaxed, in the same magnetic order, the pressure changes by +1.18 and −1.04 GPa, which is a bulk modulus of 55.5 GPa. Each 1% of volume changes a by 0.32% and c by 0.35%.", "The integral of the spin density's size, which is 0.19 μB per atom, changes by −10.38% when squeezed and by +10.00% when stretched, so d ln m/d ln V is 5.09. The net moment changes by +0.030 and −0.017 μB per formula unit.", "The remaining notes are on the crystal's structure and ground state.", "The magnetic order is undecided, since the lowest states are too close to rank with confidence. DFT often gives a metal weak moments that the real one lacks, so this one's may not be real."]}, "run_times": {"this_property": ["r²SCAN relaxation in a fixed cell, 5 runs (13 atoms, 7×7×7 k-mesh, spin-polarised): from 31 s (3 steps) to 75 s (4 steps) on 16 vCPUs (Intel Xeon), summing to 4.0 min."]}}